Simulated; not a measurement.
{"formula": "MgCdGe2P4", "space_group": "I-4", "property": "elastic stiffness", "method": {"name": "r²SCAN, from the stresses under strains of about 1% with the atoms relaxed, at 0 K", "program": "dft", "known_error": "In our tests of r²SCAN on semiconductors and insulators without moments, the bulk modulus was typically 6% from the measured one (167 crystals), and the shear modulus 4%, mostly too high (57)."}, "notes": ["The constants are the independent ones, in Voigt's notation, with x along a and y in the plane of a and b.", "The first three moduli are a polycrystal's, as Hill's means of Reuss's and Voigt's bounds, and they give the sound speeds and the Debye temperature. The hydrostatic bulk modulus is a single crystal's, in the limit of zero pressure. The minimum conductivity is Cahill's estimate of what vibrations alone would carry in the same solid fully disordered, at high temperature, and isn't the crystal's.", "An elastically stable crystal can still have unstable vibrations.", "The remaining notes are on the crystal's structure and ground state.", "The gap in r²SCAN is typically 20 to 30% too narrow, by our tests."], "values": {"bulk_modulus_GPa": 72.7, "shear_modulus_GPa": 37.0, "young_modulus_GPa": 94.9, "poisson_ratio": 0.28, "elastically_stable": true, "elastic_constants_GPa": {"C11": 112, "C12": 53.1, "C13": 58.0, "C33": 93.8, "C44": 51.0, "C66": 46.3, "C16": -0.9}, "density_g_per_cm3": 3.79, "hydrostatic_bulk_modulus_GPa": 72.6, "bulk_modulus_bounds_GPa": [72.6, 72.8], "shear_modulus_bounds_GPa": [34.5, 39.5], "universal_anisotropy_index": 0.74, "bulk_over_shear_modulus": 1.96, "young_moduli_along_x_y_z_GPa": [72.0, 72.0, 53.0], "linear_compressibilities_along_x_y_z_per_TPa": [4.1, 4.1, 5.6], "longitudinal_sound_speed_km_per_s": 5.68, "transverse_sound_speed_km_per_s": 3.13, "mean_sound_speed_km_per_s": 3.48, "debye_temperature_K": 369, "minimum_lattice_thermal_conductivity_W_per_m_K": 0.84}, "structure": {"cell": {"a": 5.759, "c": 10.725}, "sites": [["Mg", "2a", 0, 0, 0], ["Cd", "2c", 0, 0.5, 0.25], ["Ge", "2b", 0, 0, 0.5], ["Ge", "2d", 0, 0.5, 0.75], ["P", "8g", 0.218, 0.253, 0.6233]], "relaxed_in": "r²SCAN", "starting_structure": "a calculated one from the Open Quantum Materials Database"}, "ground_state": {"method": "r²SCAN", "program": "dft", "energy_above_hull_meV_per_atom": 0, "magnetic_order": "none"}, "run_times": {"this_property": ["r²SCAN relaxation in a fixed cell for the elastic constants, 4 runs (8 atoms, 5×5×5 k-mesh): from 15 s to 27 s (both of those: 4 steps) on 16 vCPUs (AMD EPYC), summing to 77 s.", "r²SCAN relaxation in a fixed cell for the elastic constants (8 atoms, 5×5×5 k-mesh, 2 steps): 13 s on 4 vCPUs (AMD EPYC).", "Together these used 21 vCPU-minutes."]}}